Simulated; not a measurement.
{"formula": "Be4Te3Se", "space_group": "P-4m2", "property": "Seebeck coefficient against doping and temperature", "of": {"carriers": "electrons"}, "method": {"name": "Boltzmann equation at a constant relaxation time, on HSE06's bands with spin–orbit coupling, as our own script fitted them to its levels and r²SCAN's", "program": "The DFT code and BoltzTraP2 26.3.1", "known_error": "In our only tests with gaps over 1 eV in r²SCAN, on three oxides and TiCoSb, whose gaps reach 2.2 eV, it fell short of all 14 measured coefficients, typically by a third. Our checks add no k-points between the lines that a note describes, so a value can occasionally be off by several times what they show, above all where many bands cross near an edge, as in a supercell."}, "notes": ["Each mass is that of one parabolic band with as many electrons and the same conductivity or Seebeck coefficient.", "The values without an axis are for grains of all orientations side by side.", "While one sign of carrier conducts, the coefficient depends on how the relaxation time changes with energy, and not on its length. The second set of values has scattering in proportion to the density of states, which in doped crystals missed measurements by more, nearly always falling short, and sometimes had the wrong sign.", "Doping only moves the Fermi level in the static crystal's bands, which is crude at 10²¹ per cm³. Phonon drag and polarons are left out, and whether the crystal can be so doped or so heated isn't calculated.", "The remaining notes are on the crystal's structure and ground state.", "The gap in r²SCAN is typically 20 to 30% too narrow, by our tests.", "With spin–orbit coupling a gap in r²SCAN is usually too narrow, so it needn't be nearer the real one than the gap without."], "caution": "Some of these results are doubtful; see the notes after them.", "structure": {"cell": {"a": 3.92, "c": 11.049}, "sites": [["Be", "2g", 0, 0.5, 0.13], ["Be", "2g", 0, 0.5, 0.6103], ["Te", "1a", 0, 0, 0], ["Te", "2f", 0.5, 0.5, 0.2595], ["Se", "1d", 0, 0, 0.5]], "relaxed_in": "r²SCAN", "starting_structure": "a calculated one, made by putting other elements into a structure from the Materials Project or the Crystallography Open Database and relaxing it with the learned potential PET-OMat"}, "values": {"net_doping_per_cm3": [1e+18, 1e+19, 1e+20, 1e+21], "seebeck_coefficient_microvolt_per_K": {"300 K": [-404, -218, -96, -29], "600 K": [-530, -336, -169, -59], "900 K": [-603, -406, -223, -88]}, "seebeck_coefficient_with_scattering_by_density_of_states_microvolt_per_K": {"300 K": [-336, -150, -40, -11], "600 K": [-438, -245, -94, -25], "900 K": [-508, -313, -142, -41]}, "seebeck_coefficient_by_axis_microvolt_per_K": {"a": {"300 K": [-402, -216, -90, -27], "600 K": [-521, -327, -160, -56], "900 K": [-592, -396, -214, -85]}, "c": {"300 K": [-421, -242, -129, -33], "600 K": [-580, -386, -210, -67], "900 K": [-650, -452, -261, -97]}}, "conductivity_over_relaxation_time_1e18_per_ohm_m_s": {"300 K": [0.073, 0.72, 6.6, 56], "600 K": [0.068, 0.68, 6.4, 56], "900 K": [0.064, 0.64, 6.2, 55]}, "conductivity_over_relaxation_time_by_axis_1e18_per_ohm_m_s": {"a": {"300 K": [0.098, 0.97, 8.5, 61], "600 K": [0.087, 0.86, 7.9, 60], "900 K": [0.079, 0.78, 7.4, 60]}, "c": {"300 K": [0.023, 0.23, 3.0, 46], "600 K": [0.029, 0.3, 3.4, 46], "900 K": [0.035, 0.35, 3.8, 45]}}, "fermi_level_above_the_conduction_band_bottom_eV": {"300 K": [-0.05, 0.02, 0.13, 0.44], "600 K": [-0.17, -0.05, 0.11, 0.43], "900 K": [-0.32, -0.14, 0.07, 0.41]}, "conductivity_mass_in_electron_masses": {"300 K": [0.38, 0.39, 0.42, 0.51], "600 K": [0.41, 0.42, 0.44, 0.51], "900 K": [0.44, 0.44, 0.45, 0.51]}, "seebeck_mass_in_electron_masses": {"300 K": [0.5, 0.52, 0.74, 0.96], "600 K": [0.66, 0.68, 0.79, 1.0], "900 K": [0.78, 0.78, 0.84, 1.0]}, "highest_power_factor_over_relaxation_time_1e10_W_per_m_K2_s": {"300 K": 6.5, "600 K": 21, "900 K": 43}, "doping_at_that_power_factor_per_cm3": {"300 K": 2e+20, "600 K": 3e+20, "900 K": 1e+21}, "seebeck_coefficient_at_that_power_factor_microvolt_per_K": {"300 K": -70, "600 K": -107, "900 K": -88}, "with_a_coefficient_of_at_least_100_microvolt_per_K": {"highest_power_factor_over_relaxation_time_1e10_W_per_m_K2_s": {"300 K": 6.0, "900 K": 42}, "doping_at_that_power_factor_per_cm3": {"300 K": 9e+19, "900 K": 7e+20}, "seebeck_coefficient_at_that_power_factor_microvolt_per_K": {"300 K": -100, "900 K": -101}}, "gap_of_these_bands_eV": 2.33}, "ground_state": {"method": "r²SCAN", "program": "dft", "energy_above_hull_meV_per_atom": 28, "magnetic_order": "none"}, "notes_on_the_results": {"notes": ["The bands are r²SCAN's, corrected by a fit to HSE06's own levels at 49 k-points. Near the edges the fit misses a point that is left out of it by about 1 meV, on average.", "The bands have a gap of 2.33 eV, against a gap of 2.03 eV in r²SCAN with spin–orbit coupling.", "Within 0.3 eV of their bottom, the conduction bands have minima at Γ (one valley), at M (one valley, 0.09 eV higher) and at M (one valley, 0.17 eV higher). Valleys with a barrier of under 15 meV between them count as one. Where two bands cross, the interpolation can make the crossing look like a valley.", "The sums count the calculated bands' states within 1.2 eV of the band edges, with BoltzTraP2's limit on the Fermi function's argument (fd._FD_XMAX) set to 60. For the second set, our script finds the mean squared velocity at each energy in bins of 0.005 meV, on up to eight randomly shifted k-meshes.", "BoltzTraP2 interpolated the bands from 592 k-points that symmetry leaves distinct, and misses further points near the edges by about 1 meV. The crystal's lattice planes lie up to 11.0 Å apart, so each k-point near a band edge was put on a line of 16 across the zone, at right angles to those planes. As a check, the sums were repeated with lines of half as many, and with a Fourier series that is smoother from one line to the next, each time with other random shifts. That changes the given tables of Seebeck coefficients and conductivities by 2% or less, with a coefficient's size taken as at least 86 μV/K and at most 500.", "The highest power factor is sought among the dopings of 10¹⁷ to 10²¹ per cm³ that give the coefficient the carriers' own sign, and leave the Fermi level within 0.5 eV of the gap. At 900 K it is still rising at one of those limits. At 300 and 900 K its coefficient is under 100 μV/K in size, so the carriers' own conduction of heat would leave a poor thermoelectric."]}, "run_times": {"this_property": ["r²SCAN+SOC single point with band energies, 6 runs (8 atoms, 50 k-points): from 15 s (bands at 40 k-points) to 34 s (bands at 137 k-points) on 16 vCPUs, summing to 2.7 min.", "r²SCAN+SOC single point with band energies (8 atoms, 50 k-points, bands at 10 k-points): 37 s on 4 vCPUs (AMD EPYC).", "Gaussian-process model of a hybrid's correction to the bands, 3 runs: 1 s each on 4 vCPUs (AMD EPYC), summing to 3 s.", "HSE06+SOC single point with band energies, 2 runs (8 atoms, 36 k-points, light settings): 1.7 min (bands at 17 k-points) and 2.8 min (bands at 22 k-points) on 16 vCPUs (AMD EPYC).", "BoltzTraP2, band interpolation and Boltzmann transport, 3 runs (8 atoms, 14 bands): from 18 s (323 irreducible k-points) to 27 s (592 irreducible k-points) on 4 vCPUs (AMD EPYC), summing to 67 s.", "BoltzTraP2, band interpolation and search for valleys (8 atoms, 14 bands, 186 irreducible k-points): 3 s on 4 vCPUs (AMD EPYC).", "Together these used 2.0 vCPU-hours."]}}